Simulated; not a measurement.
{"reaction": "[NbO(OH)₄(H₂O)]⁻ + HF ⇌ [NbOF(OH)₃(H₂O)]⁻ + H₂O", "what": "Exchange of hydroxide, oxide or water for HF, to give Nb(V) with 1 × fluoride, at a net charge of −1", "ligand": {"name": "fluoride", "as_a_neutral_molecule": "HF", "SMILES_without_its_movable_protons,_and_with_its_donors_numbered": "[F-:1]"}, "about": "An equilibrium in water at 25 °C and infinite dilution, of the sort that decides what wet etches, cleans and polishes dissolve and keep in solution. A complex here has one central atom, and is given in its lowest form found, with whatever number of bound waters that has. Ions and ligands are crossed to fill series, so many of these species would really precipitate, polymerise or react further, or form too slowly to be seen, and none of that is considered.", "series": ["Exchange of hydroxide, oxide or water for HF, to give M(V) with 1 × fluoride, at a net charge of −1", "Exchange of hydroxide, oxide or water for L, with a charge of 0, to give Nb(V) with 1 × L, at a net charge of −1", "Exchange of hydroxide, oxide or water for HF, to give Nb(V) with n × fluoride, at a net charge of −1", "Exchange of hydroxide, oxide or water for HF, to give Nb(V) with 1 × fluoride, at a net charge of q"], "method": {"solvent": "There are two models of the water, both inside a continuum. The fuller one gives each solute 12 explicit outer waters, beyond any that are bound to its centre. The other has no outer waters. The continuum has no hydrogen bonds, and hydrates small or highly charged ions too weakly, so without outer waters a reaction that neutralises charge is often too favourable by many powers of ten.", "structures": "The learned potential OrbMol-v2, with a cheap continuum and corrections from DFT, searched the number of bound waters, the donors, the protons' places, the shape and the conformation. The lowest forms were then relaxed in B3LYP-D4 by PySCF, in C-PCM water with SMD's radii, with def2-SVP on H to F, def2-TZVP on heavier atoms (less the main groups' f functions), and diffuse functions on N, chalcogens and halogens. They were ranked by their free energy in ωB97M-V, the main method, less 8 kJ/mol for each bound water, which is our estimate of its gain from outer waters. The lowest was given outer waters, as were any close second and any likely form with one or two more bound waters, which may last only among outer ones. The lowest of those was then taken, by that method and the potential's vibrations, or by DFT's own where those were in doubt. It's used in every method. The model with no outer waters uses the form from which that cluster was begun, which needn't be its own lowest. Except under its clusters, a species is described below as it is with no outer waters.", "outer_waters": "The learned potential searched about 250 arrangements of the outer waters on that form, and B3LYP-D4 relaxed the whole of the likeliest cluster in which the solute keeps its protons and ligands. Its vibrations are from one-sided differences of DFT's forces, less the potential's estimate of their anharmonic error. A solute X has the chemical potential of X(H₂O)₁₂, less that of (H₂O)₁₂ at a twelfth of the liquid's concentration. One minimum so stands for the liquid's many arrangements. Bound waters may come off as it relaxes, which leaves more than 12 outer ones, and those further ones are subtracted at water's own chemical potential. The solute's conformation isn't searched again among the waters, so it may keep an inner hydrogen bond that they would really open. A free ligand, or an ion with only water's ligands, usually has the mean of two or three independent searches. Any CCSD(T) value with outer waters is ωB97M-V's, plus what CCSD(T) changes in the reaction without them, in which each proton is for this counted as H₃O⁺ less H₂O. There is none if a species has another form among the waters.", "free_energies": "All methods share the terms for nuclear motion: a rigid rotor with B3LYP-D4's unscaled harmonic vibrations, from differences of its forces, with Grimme's free-rotor entropy for modes under about 100 cm⁻¹. Small imaginary wavenumbers, which waters' nearly free turns often give, count as real. The terms include the spin's multiplicity and the symmetry number, which for a complex and its clusters is that of its donors on the nearest ideal polyhedron, halved if it's chiral and its ligand isn't. A linear complex has the whole molecule's, if that is larger. Other forms, conformers and orbital degeneracy aren't counted. Solutes are at 1 mol/L, and water is the pure liquid.", "stand_ins": "So it searched again, with a closed-shell element standing in for the centre, for the forms and outer waters of [NbO(OH)₄(H₂O)]⁻, and for the forms and outer waters of [NbOF(OH)₃(H₂O)]⁻. DFT relaxed both results with the real element, and the second was taken if it was clearly lower or a new form.", "energies": "Final energies are single points by PySCF, in the def2-TZVPD basis with density fitting, in SMD's continuum of water at 25 °C, with SMD18's radii for Br and I and at least 2 Å for each metal. Elements past Kr have def2's scalar-relativistic core potentials, and there is no other relativity, no spin–orbit coupling and no counterpoise correction. The second continuum is C-PCM, with 1.2 times the van der Waals radii (1.32 Å for H, and at least 2.4 Å for metals) and no surface tensions. The values in a vacuum are on the same structures. There most ions with two or more negative charges don't bind their last electrons, which only the basis holds in. CCSD(T) is a composite estimate of its basis limit in a vacuum, with ωB97M-V's solvation energy added: Hartree–Fock in quadruple zeta, MP2's correlation extrapolated from triple and quadruple zeta (both by PySCF), and Psi4's DLPNO-CCSD(T) less its local MP2 in triple zeta, with its normal cut-offs, but for a tight one on pairs and looser ones on triples. The bases are jun-cc-pV(n+d)Z for H, B to F and Al to Cl, cc-pwCVnZ for the d block, and aug-cc-pwCVnZ less its highest diffuse shell for the heavier p block, with core potentials from Cu on. The d block's outer cores and the heavier p block's d shells are correlated, and other cores are frozen. On 14 small reactions of ours, the local approximation was 0.014 eV (0.6% of their mean size) from canonical CCSD(T) on average, and at most 0.04 eV (3%), and bound every complex a little too weakly. The local approximation can err more for a metal's oxo ions than for other species. On seven such reactions it was within 0.04 eV of canonical CCSD(T) for four, and off by 1.0, 2.2 and 2.3 powers of ten for the rest, the last being for HMnO₄'s pKa with no outer waters, which it puts at −2.0 against the canonical −4.3 (about 50% off).", "water": "With outer waters, a water molecule's chemical potential is the step from (H₂O)₁₂ to (H₂O)₁₃, by the means of about 16 searches of each. Without them, it's that of one molecule in the continuum, at 55.34 mol/L.", "properties": "Charges, spins and Wiberg's bond orders are of ωB97M-V's orbitals in SMD, in intrinsic atomic orbitals that are built on the free atoms' Hartree–Fock orbitals. The frontier levels are that calculation's too, where the lowest empty one is often a diffuse state, and the dipole is about the centre of mass.", "tests": "Of 464 species that were searched again with twice the starts, 13 came out over 14 kJ/mol lower with outer waters, which is 2.5 powers of ten in a constant, and 13 as much higher. The largest fall was 25 kJ/mol. Of 925 searches of outer waters on ions that had several, 1 ended over 25 kJ/mol above their middle one, or the lower of two. Such a stray is left out, but wouldn't be noticed in a complex with a ligand, which nearly always has only one. In 189 reactions with no outer waters, ωB97M-V/def2-QZVPPD was 2.9 kJ/mol from the main method on average (4.2% of their free energies' mean size). In 189 reactions with no outer waters, ωB97M-V by Psi4 was 0.9 kJ/mol from the main method on average (1.3% of their free energies' mean size).", "runs": "The runs below include those on rival forms, whose warnings needn't apply to the forms that are used."}, "results": [{"model": "with 12 outer waters", "equation": "[NbO(OH)₄(H₂O)]⁻ + HF ⇌ [NbOF(OH)₃(H₂O)]⁻ + H₂O", "known_error": "We found too few measured constants of this sort to check it. As a rough guide, this is the check of our binding constants. Against 553 binding constants that were measured, or follow from measured constants, ωB97M-V's values with 12 outer waters were 2.5 powers of ten off on average (50% of their mean size), with a mean error of +1.8.", "scatter": "Independent searches of one solute's outer waters scatter by about 6 kJ/mol, which here is a standard deviation of about 1.4 in the value.", "log₁₀ K of exchange": {"ωB97M-V": 5.7, "PBE0-D3(BJ)": 5.2, "r²SCAN-D4": 3.7, "CCSD(T)": 5.4}, "agreement": "The 4 methods agree in sign, and span 2.0, or 35% of ωB97M-V's value. They share the structures and the model of the water, whose errors aren't in that spread."}, {"model": "with no outer waters", "equation": "[NbO(OH)₄(H₂O)]⁻ + HF ⇌ [NbOF(OH)₃(H₂O)]⁻ + H₂O", "known_error": "We found too few measured constants of this sort to check it. As a rough guide, this is the check of our binding constants. Against 553 binding constants that were measured, or follow from measured constants, ωB97M-V's values with no outer waters were 9.3 powers of ten off on average (185% of their mean size), with a mean error of +9.3.", "log₁₀ K of exchange": {"ωB97M-V": 11.6, "PBE0-D3(BJ)": 11.3, "r²SCAN-D4": 12.0, "LC-ωPBE-D3(BJ)": 12.0, "CCSD(T)": 11.2}, "agreement": "The 5 methods agree in sign, and span 0.8, or 7% of ωB97M-V's value. They share the structures and the model of the water, whose errors aren't in that spread.", "in_another_continuum": {"ωB97M-V in C-PCM": 11.8}}], "free_energy's_parts_kJ_per_mol": {"ωB97M-V energy in a vacuum": -77.3, "ωB97M-V SMD solvation": 1.3, "B3LYP-D4 nuclear motion, with spin and symmetry": 10.0, "total with no outer waters": -65.9, "ωB97M-V change to the model with outer waters": 33.2, "total with 12 outer waters": -32.8}, "species": [{"species": "[NbO(OH)₄(H₂O)]⁻", "spin": "singlet", "coordination_number": 6, "shape": "distorted octahedral", "opposite_each_other": ["H₂O and O", "OH and OH", "OH and OH"], "bonds_to_the_centre": [{"donor": "O", "B3LYP-D4_lengths_Å": [1.757], "ωB97M-V_bond_orders": [1.69]}, {"donor": "OH", "B3LYP-D4_lengths_Å": [1.982, 1.998, 2.034, 2.035], "ωB97M-V_bond_orders": [0.77, 0.72, 0.63, 0.62]}, {"donor": "H₂O", "B3LYP-D4_lengths_Å": [2.583], "ωB97M-V_bond_orders": [0.13]}], "ωB97M-V_charges_e": {"Nb": 1.81, "OH, on average": -0.53, "O": -0.79, "H₂O": 0.08}, "most_positive_proton": {"on": "O", "ωB97M-V_charge_e": 0.42, "B3LYP-D4_bond_length_Å": 0.97}, "ωB97M-V_levels_eV": {"highest filled": -10.096, "lowest empty": 0.737}, "ωB97M-V_dipole_D": 12.19, "ωB97M-V_SMD_solvation_energy_kJ_per_mol": -361.4, "CCSD_T1_diagnostic": 0.0208, "B3LYP-D4_zero_point_energy_kJ_per_mol": 200.4, "symmetry_number": 4, "searched": {"relaxations by the learned potential": 528, "constitutions ranked by DFT": 22, "forms that DFT began to relax": 15}, "other_forms": [{"form": "[NbO(OH)₄]⁻", "spin": "singlet", "shape": "square pyramidal", "donors": {"OH": 4, "O": 1}, "free_energy_above_it_with_no_outer_waters_kJ_per_mol": {"ωB97M-V": -2.8, "PBE0-D3(BJ)": -9.1, "r²SCAN-D4": -3.4, "LC-ωPBE-D3(BJ)": -6.7}}, {"form": "[NbO₂(OH)₂]⁻", "spin": "singlet", "shape": "tetrahedral", "donors": {"OH": 2, "O": 2}, "free_energy_above_it_with_no_outer_waters_kJ_per_mol": {"ωB97M-V": 4.4, "PBE0-D3(BJ)": -7.9, "r²SCAN-D4": 5.9, "LC-ωPBE-D3(BJ)": -1.4}}], "forms_compared_with_outer_waters": {"about": "Each is from its own search, and as DFT left it. Their free energies are by ωB97M-V and the learned potential's vibrations, and are unsure by about 10 kJ/mol. ", "forms": [{"form": "[NbO(OH)₄(H₂O)]⁻", "spin": "singlet", "shape": "octahedral", "donors": {"OH": 4, "O": 1, "H₂O": 1}, "free_energy_kJ_per_mol": 0}, {"form": "[NbO(OH)₄]⁻", "spin": "singlet", "shape": "square pyramidal", "donors": {"OH": 4, "O": 1}, "free_energy_kJ_per_mol": 17}]}, "its_clusters_with_outer_waters": [{"hydrogen_bonds_given_to_the_outer_waters": 5, "hydrogen_bonds_taken_from_them": 8, "ωB97M-V_charge_on_them_e": -0.3, "B3LYP-D4_bonds_to_the_centre_Å": {"O": [1.755], "OH": [1.977, 2.021, 2.044, 2.047], "H₂O": [2.464]}, "ωB97M-V_chemical_potential_less_that_with_no_outer_waters_kJ_per_mol": -13.6}, {"hydrogen_bonds_given_to_the_outer_waters": 6, "hydrogen_bonds_taken_from_them": 8, "ωB97M-V_charge_on_them_e": -0.29, "B3LYP-D4_bonds_to_the_centre_Å": {"O": [1.791], "OH": [1.939, 2.004, 2.015, 2.067], "H₂O": [2.42]}, "ωB97M-V_chemical_potential_less_that_with_no_outer_waters_kJ_per_mol": -12.9}]}, {"species": "HF", "spin": "singlet", "most_positive_proton": {"on": "F", "ωB97M-V_charge_e": 0.511, "B3LYP-D4_bond_length_Å": 0.936}, "ωB97M-V_most_negative_donor's_charge_e": -0.51, "ωB97M-V_levels_eV": {"highest filled": -14.327, "lowest empty": 2.126}, "ωB97M-V_dipole_D": 2.17, "ωB97M-V_SMD_solvation_energy_kJ_per_mol": -17.9, "CCSD_T1_diagnostic": 0.01, "B3LYP-D4_zero_point_energy_kJ_per_mol": 23.4, "symmetry_number": 1, "searched": {"relaxations by the learned potential": 88, "constitutions ranked by DFT": 1, "forms that DFT began to relax": 1}, "its_clusters_with_outer_waters": [{"hydrogen_bonds_given_to_the_outer_waters": 1, "hydrogen_bonds_taken_from_them": 2, "ωB97M-V_charge_on_them_e": 0.17, "ωB97M-V_chemical_potential_less_that_with_no_outer_waters_kJ_per_mol": -12.1}, {"hydrogen_bonds_given_to_the_outer_waters": 1, "hydrogen_bonds_taken_from_them": 1, "ωB97M-V_charge_on_them_e": 0.16, "ωB97M-V_chemical_potential_less_that_with_no_outer_waters_kJ_per_mol": -9.1}, {"hydrogen_bonds_given_to_the_outer_waters": 1, "hydrogen_bonds_taken_from_them": 2, "ωB97M-V_charge_on_them_e": 0.17, "ωB97M-V_chemical_potential_less_that_with_no_outer_waters_kJ_per_mol": -8.6}]}, {"species": "[NbOF(OH)₃(H₂O)]⁻", "spin": "singlet", "coordination_number": 6, "shape": "distorted octahedral", "opposite_each_other": ["F and OH", "H₂O and O", "OH and OH"], "bonds_to_the_centre": [{"donor": "F", "B3LYP-D4_lengths_Å": [1.999], "ωB97M-V_bond_orders": [0.54]}, {"donor": "O", "B3LYP-D4_lengths_Å": [1.751], "ωB97M-V_bond_orders": [1.71]}, {"donor": "OH", "B3LYP-D4_lengths_Å": [1.985, 1.99, 2.016], "ωB97M-V_bond_orders": [0.76, 0.74, 0.66]}, {"donor": "H₂O", "B3LYP-D4_lengths_Å": [2.537], "ωB97M-V_bond_orders": [0.14]}], "ωB97M-V_charges_e": {"Nb": 1.84, "F": -0.63, "OH, on average": -0.51, "O": -0.77, "H₂O": 0.09}, "most_positive_proton": {"on": "O", "ωB97M-V_charge_e": 0.423, "B3LYP-D4_bond_length_Å": 0.97}, "ωB97M-V_levels_eV": {"highest filled": -10.342, "lowest empty": 0.746}, "ωB97M-V_dipole_D": 11.31, "ωB97M-V_SMD_solvation_energy_kJ_per_mol": -347.2, "CCSD_T1_diagnostic": 0.0206, "B3LYP-D4_zero_point_energy_kJ_per_mol": 173.6, "symmetry_number": 1, "searched": {"relaxations by the learned potential": 528, "constitutions ranked by DFT": 21, "forms that DFT began to relax": 15}, "other_forms": [{"form": "[NbOF(OH)₃]⁻", "spin": "singlet", "shape": "trigonal bipyramidal", "donors": {"F": 1, "O": 1, "OH": 3}, "free_energy_above_it_with_no_outer_waters_kJ_per_mol": {"ωB97M-V": 1.0, "PBE0-D3(BJ)": -4.2, "r²SCAN-D4": 2.5, "LC-ωPBE-D3(BJ)": -3.1}}, {"form": "[NbO₂F(OH)]⁻", "spin": "singlet", "shape": "tetrahedral", "donors": {"F": 1, "OH": 1, "O": 2}, "free_energy_above_it_with_no_outer_waters_kJ_per_mol": {"ωB97M-V": 21.2, "PBE0-D3(BJ)": 8.7, "r²SCAN-D4": 22.8, "LC-ωPBE-D3(BJ)": 15.0}}], "B3LYP-D4_harmonic_wavenumbers_cm⁻¹": "47 109 120 141 156 177 187 223 230 254 258 268 325 336 346 443 459 490 522 555 585 635 650 895 1570 3761 3810 3812 3816 3839", "B3LYP-D4_atoms_Å": "Nb 0.000 0.000 0.000; F -1.978 -0.238 0.170; O 0.186 -0.914 1.758; O -0.244 0.229 -1.956; O 1.896 -0.540 -0.421; O 0.158 1.668 0.510; O -0.383 -2.422 -0.650; H -0.336 -0.544 -2.533; H 0.167 -1.881 1.790; H -1.174 -2.589 -1.187; H 0.351 -2.792 -1.165; H 2.437 -0.819 0.332", "its_clusters_with_outer_waters": [{"hydrogen_bonds_given_to_the_outer_waters": 5, "hydrogen_bonds_taken_from_them": 7, "ωB97M-V_charge_on_them_e": -0.21, "B3LYP-D4_bonds_to_the_centre_Å": {"F": [2.02], "O": [1.743], "OH": [1.971, 2.02, 2.026], "H₂O": [2.505]}, "ωB97M-V_chemical_potential_less_that_with_no_outer_waters_kJ_per_mol": 0.9}], "the_first_cluster's_B3LYP-D4_atoms_Å": "Nb 0.000 0.000 0.000; F -1.695 -1.047 -0.336; O 0.219 -1.212 1.601; O -0.105 0.543 -1.892; O 1.969 0.465 0.100; O -0.664 1.399 0.800; O 0.931 -2.049 -1.100; H -0.066 -0.134 -2.604; H 0.272 -2.177 1.471; H 0.670 -2.011 -2.057; H 1.919 -1.992 -1.093; H 2.303 0.570 1.013; O 2.368 -1.489 -5.158; H 2.793 -2.343 -5.333; H 2.979 -1.024 -4.534; O -2.215 -3.610 -1.005; H -1.493 -4.016 -0.482; H -2.110 -2.654 -0.801; O 0.732 2.873 -2.942; H 0.373 3.610 -2.426; H 0.325 2.056 -2.549; O 0.114 -4.005 0.559; H 0.503 -3.414 -0.134; H 0.739 -4.737 0.662; O 3.100 1.889 -1.912; H 2.331 2.349 -2.326; H 2.708 1.407 -1.137; O 5.125 3.565 -1.103; H 4.399 2.960 -1.394; H 5.924 3.019 -1.136; O 2.348 -0.071 2.938; H 1.598 -0.595 2.564; H 3.074 -0.706 3.029; O 4.008 -0.214 -3.350; H 3.682 0.615 -2.905; H 4.902 -0.009 -3.664; O -1.684 -3.694 -3.695; H -1.287 -4.553 -3.904; H -1.868 -3.725 -2.720; O 3.593 -1.514 -0.887; H 3.145 -0.738 -0.469; H 3.858 -1.177 -1.770; O 0.103 -1.614 -3.624; H -0.507 -2.372 -3.796; H 0.866 -1.669 -4.249; O -1.346 -0.670 3.779; H -0.890 -1.082 4.528; H -0.777 -0.879 2.997"}], "run_times": ["a search by a learned potential (OrbMol-v2, with a cheap continuum), with single points by B3LYP-D4 in C-PCM water in PySCF, 4 runs (2 to 13 atoms): 18 to 125 s each on 8 vCPUs (AMD EPYC, Intel Xeon).", "relaxation of the likeliest forms by B3LYP-D4 in C-PCM water, in PySCF, 5 runs (12 to 13 atoms): 58 to 339 s each on 8 vCPUs (AMD EPYC, Intel Xeon).", "a search by a learned potential (OrbMol-v2, with a cheap continuum), with single points and forces by B3LYP-D4 in C-PCM water in PySCF, 2 runs (15 to 16 atoms): 183 to 188 s each on 8 vCPUs (AMD EPYC, Intel Xeon).", "a search by a learned potential (OrbMol-v2, with a cheap continuum and a closed-shell stand-in for the centre), with single points by B3LYP-D4 in C-PCM water in PySCF, 2 runs (12 to 13 atoms): 72 to 75 s each on 8 vCPUs (AMD EPYC, Intel Xeon).", "a search by a learned potential (OrbMol-v2, with a cheap continuum and a closed-shell stand-in for the centre), with single points and forces by B3LYP-D4 in C-PCM water in PySCF, 2 runs (15 to 16 atoms): 119 to 143 s each on 8 vCPUs (AMD EPYC, Intel Xeon).", "relaxation of the likeliest forms by B3LYP-D4 in C-PCM water, in PySCF, 4 runs (2 to 7 atoms): 16 to 87 s each on 4 vCPUs (AMD EPYC, Intel Xeon).", "vibrations by B3LYP-D4 in C-PCM water, in PySCF, 7 runs (2 to 12 atoms): 5 to 326 s each on 4 vCPUs (AMD EPYC, Intel Xeon).", "def2-TZVPD single points in PySCF, in four functionals in SMD water, and in ωB97M-V also in C-PCM and a vacuum, 14 runs (2 to 13 atoms): 9 to 326 s each on 4 vCPUs (AMD EPYC, Intel Xeon).", "vibrations by B3LYP-D4 in C-PCM water, in PySCF (13 atoms): 199 s on 16 vCPUs (AMD EPYC).", "a search for forms with more bound waters by a learned potential (OrbMol-v2, with a cheap continuum), with single points by B3LYP-D4 in C-PCM water in PySCF, 2 runs (15 to 16 atoms): 37 to 55 s each on 8 vCPUs (AMD EPYC, Intel Xeon).", "a search of outer waters by a learned potential (OrbMol-v2, with a cheap continuum), 8 runs (38 to 49 atoms): 374 to 915 s each on 32 vCPUs (AMD EPYC, Intel Xeon).", "relaxation with outer waters by B3LYP-D4 in C-PCM water, in PySCF, 13 runs (38 to 49 atoms): 313 to 1,126 s each on 16 vCPUs (AMD EPYC, Intel Xeon).", "a search of outer waters by a learned potential (OrbMol-v2, with a cheap continuum), with a closed-shell stand-in for the centre, 5 runs (46 to 49 atoms): 646 to 1,579 s each on 32 vCPUs (AMD EPYC, Intel Xeon).", "def2-TZVPD single points in PySCF, in three functionals in SMD water, 5 runs (46 to 49 atoms): 780 to 997 s each on 16 vCPUs (AMD EPYC).", "vibrations with outer waters by B3LYP-D4 in C-PCM water, in PySCF, 9 runs (38 to 49 atoms): 856 to 1,816 s each on 32 vCPUs (AMD EPYC, Intel Xeon).", "def2-TZVPD single points in PySCF, in three functionals in SMD water, 3 runs (38 atoms): 551 to 857 s each on 8 vCPUs (AMD EPYC, Intel Xeon)."]}